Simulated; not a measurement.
{"formula": "BaNi3Si2", "space_group": "P6_3/mmc", "property": "band gap", "method": {"name": "HSE06, without phonons or spin–orbit coupling", "program": "dft", "known_error": "In our tests HSE06 closed several narrow gaps, of up to 0.3 eV, and an optical one of 0.75 eV. A zero can also be false where the real crystal has a lower symmetry."}, "structure": {"cell": {"a": 3.948, "c": 14.931}, "sites": [["Ba", "2b", 0, 0, 0.25], ["Ni", "2a", 0, 0, 0], ["Ni", "4f", "1/3", "2/3", 0.0733], ["Si", "4f", "1/3", "2/3", 0.5806]], "relaxed_in": "r²SCAN", "starting_structure": "a calculated one from the Alexandria database"}, "values": {"band_gap_eV": 0.0}, "ground_state": {"method": "r²SCAN", "program": "dft", "energy_above_hull_meV_per_atom": 41, "band_gap_eV": 0.0, "magnetic_order": "none"}, "run_times": {"this_property": ["HSE06 single point with band energies (12 atoms, 98 k-points, bands at 7 k-points): 3.3 min on 16 vCPUs (AMD EPYC)."]}}